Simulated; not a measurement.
{"formula": "Tb6Mn23", "space_group": "Fm-3m", "property": "relaxed structure and formation energy", "method": {"name": "r²SCAN", "program": "our DFT code", "known_error": "On magnetic metals in our tests, it missed measured formation enthalpies by 0.08 eV per atom and volumes by 2% on average. Its competing phases and elements may have used any of our builds. Put on one zero, their energies agreed within 0.13 meV per atom in nine of ten, but about one magnetic run in fifty ended in another state."}, "notes": ["A learned potential took the relaxation's first steps, and DFT finished it. No distortion of lower symmetry was looked for, except any that an order of spins or orbitals brings, so the crystal may be unstable against one.", "The hull is built from a list of measured and predicted phases of these elements, in the same method. Most of those were relaxed by a learned potential and then loosely by DFT, which in a few left the potential's cell as it was.", "The states at the Fermi level are averaged over about 0.1 eV.", "A label such as Mn1 counts that element's sites, in the structure's order.", "Our list of phases has no other structure of this formula, so none was compared.", "Tb is calculated as trivalent, with its 4f electrons held in the core, so their moment and levels are left out. Its PAW file is pslibrary's, regenerated with an added f projector that was set by agreement with VASP.", "Holding 4f in the core leaves false steps in formation energy from one lanthanide to the next. The energy above the hull mostly cancels these steps. A frozen 4f shell overstates the lanthanides' contraction.", "r²SCAN can give a metal moments that are too large, or that the real one lacks, and can choose the wrong order.", "r²SCAN's large moments on Mn made several metals' volumes over 5% too large in our tests."], "values": {"formation_energy_eV_per_atom": -0.098, "energy_above_hull_meV_per_atom": 0, "band_gap_eV": 0.0, "states_at_fermi_level_per_eV_per_atom": 0.44, "unenhanced_sommerfeld_coefficient_mJ_per_K2_per_mol_of_atoms": 1.05, "density_g_per_cm3": 7.09, "volume_Å3_per_atom": 17.9, "magnetic_order_without_4f_moments": "ferrimagnetic", "kind_of_order_is_decided_in_this_method": true, "net_moment_without_4f_moments_μB_per_formula_unit": 34.9, "dimensions_of_bonding": 3, "is_polar": false, "nearest_neighbours_Å": {"Mn–Mn": 2.6, "Tb–Mn": 3.12}, "neighbours": {"Tb": "12 Mn (4 at 3.12, 4 at 3.23 and 4 at 3.24 Å) and 4 Tb at 3.69 Å", "Mn1": "8 Mn at 2.65 Å [cube]", "Mn2": "8 Mn (4 at 2.62 and 4 at 2.80 Å) and 4 Tb at 3.24 Å [icosahedron]", "Mn3": "10 Mn at 2.65 to 3.06 Å and 3 Tb at 3.12 Å", "Mn4": "9 Mn (3 at 2.60, 3 at 2.62 and 3 at 2.78 Å) and 3 Tb at 3.23 Å [icosahedron]"}, "lowest_mixture_of_other_formulas": [{"formula": "TbMn5", "space_group": "Amm2", "share_of_atoms": 0.759, "formation_energy_eV_per_atom": -0.066, "structure_is_by_analogy": true}, {"formula": "TbMn2", "space_group": "Fd-3m", "share_of_atoms": 0.241, "formation_energy_eV_per_atom": -0.085, "structure_is_from": "the Materials Project"}], "energy_above_that_mixture_meV_per_atom": -28}, "structure": {"cell": {"a": 12.759}, "sites": [["Tb", "24e", 0.2958, 0, 0], ["Mn", "4a", 0, 0, 0], ["Mn", "24d", 0, 0.25, 0.25], ["Mn", "32f", 0.1199, 0.1199, 0.1199], ["Mn", "32f", 0.322, 0.322, 0.322]], "relaxed_in": "r²SCAN", "before_relaxation": {"source": "a calculated one from the Materials Project", "space_group": "Fm-3m", "cell": {"a": 12.059}, "sites": [["Tb", "24e", 0.2952, 0, 0], ["Mn", "4a", 0, 0, 0], ["Mn", "24d", 0, 0.25, 0.25], ["Mn", "32f", 0.1221, 0.1221, 0.1221], ["Mn", "32f", 0.3223, 0.3223, 0.3223]]}}, "measured": ["The measured magnetic order is ferrimagnetic, from the saturation moments (DeSavage et al., Journal of Applied Physics, 1965). The calculation holds the 4f electrons of Tb in the core, and so leaves out their moments.", "A real order can be non-collinear, or repeat over a longer distance than any of the few arrangements that are calculated."], "notes_on_the_results": {"notes": ["The formation energy is relative to hcp Tb (taken without spin, though weak 5d moments would lower that metal by about 20 meV per atom in r²SCAN with 4f frozen) and antiferromagnetic δ-Mn (lower in r²SCAN than its usual form).", "The relaxed crystal is itself among the listed phases, one from the Materials Project, and the Materials Project or the COD lists a sample in its space group."]}, "run_times": {"relaxation_and_ground_state": ["The learned potential PET-OMat, first guess at the structure, which DFT may not use (29 atoms): 11 s on 4 vCPUs (Intel Xeon).", "Our DFT code, r²SCAN single point, with its SCF unconverged (29 atoms, 3×3×3 k-mesh, spin-polarised): 5.3 min on 4 vCPUs (Intel Xeon).", "Our DFT code, r²SCAN single point (29 atoms, 3×3×3 k-mesh, spin-polarised): 4.2 min on 16 vCPUs (Intel Xeon).", "Our DFT code, r²SCAN relaxation, 5 runs (29 atoms, spin-polarised): from 23 s (4×4×4 k-mesh, 2 steps) to 2.2 min (4×4×4 k-mesh, 7 steps) on 16 vCPUs, summing to 4.0 min.", "Our DFT code, r²SCAN single point, 81 runs (spin-polarised): from 10 s to 2.7 min (both of those: 29 atoms, 4×4×4 k-mesh, light settings) on 16 vCPUs, summing to 65 min.", "Our DFT code, r²SCAN single point with band energies (29 atoms, 6×6×6 k-mesh, bands at 32 k-points, spin-polarised): 48 s on 16 vCPUs (AMD EPYC).", "Together these used 20 vCPU-hours."]}}